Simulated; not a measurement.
{"formula": "NaCu2U2S6", "space_group": "P-1", "property": "band gap", "method": {"name": "HSE06, without phonons or spin–orbit coupling", "program": "dft", "known_error": "We have no test on such magnets, and in our tests on four magnetic dioxides of actinides HSE06 missed the measured gap by 0.3 eV on average."}, "notes": ["HSE06 with spin–orbit coupling isn't set up here for magnets.", "Spin–orbit coupling, which is left out, splits a partly filled f shell, and may change this gap markedly.", "Coordinates of k are in the reciprocal axes of the conventional cell.", "The remaining notes are on the crystal's structure and ground state.", "A partly filled 5f shell has several states in r²SCAN, and a calculation can end in one that is up to 0.1 eV per atom above the lowest, with another gap and another ranking of the magnetic orders.", "The ground state's moments on uranium are the spins alone, without the orbital moments that spin–orbit coupling brings. The real moments on uranium, and their order, may be quite different, or they may vanish.", "r²SCAN puts the filled 5f levels of uranium too high and the empty ones too low, so the real gap may be much wider than r²SCAN's.", "r²SCAN can choose the wrong magnetic order, or give one to a crystal that really has none."], "caution": "The crystal's structure or ground state is in some doubt; see the notes after the results.", "values": {"band_gap_eV": 0.28, "gap_type": "direct", "valence_top_at": "zone-boundary point k = (0.5, 0.5, 0)", "conduction_bottom_at": "zone-boundary point k = (0.5, 0.5, 0)", "least_direct_gap_eV": 0.28, "band_gap_with_spin_orbit_eV": null}, "structure": {"cell": {"a": 6.837, "b": 6.862, "c": 7.156, "alpha": 62.81, "beta": 62.54, "gamma": 63.56}, "sites": [["Na", "1a", 0, 0, 0], ["Cu", "2i", 0.45, 0.7916, 0.6208], ["U", "2i", 0.3245, 0.3332, 0.0019], ["S", "2i", 0.0964, 0.7223, 0.7637], ["S", "2i", 0.2947, 0.5433, 0.2493], ["S", "2i", 0.4379, 0.0601, 0.7589]], "relaxed_in": "r²SCAN", "starting_structure": "a calculated one from the Alexandria database"}, "ground_state": {"method": "r²SCAN", "program": "dft", "energy_above_hull_meV_per_atom": 26, "band_gap_eV": 0.09, "band_gap_with_spin_orbit_eV": 0.0, "magnetic_order": "ferromagnetic", "kind_of_order_is_decided_in_this_method": false}, "notes_on_the_results": {"notes": ["Both edges belong to the majority spin.", "The remaining notes are on the crystal's structure and ground state.", "The magnetic order is undecided, since the lowest states are too close to rank with confidence."]}, "run_times": {"this_property": ["HSE06 single point with band energies, 3 runs (11 atoms, 3×3×3 k-mesh, spin-polarised): from 5.2 min (bands at 7 k-points) to 14 min (bands at 10 k-points) on 16 vCPUs (Intel Xeon), summing to 27 min.", "PBEsol+U single point, 2 runs (11 atoms, 12 k-points, spin-polarised): 20 to 58 s each on 4 vCPUs (Intel Xeon).", "PBEsol+U search for the lowest filling of the orbitals (11 atoms, 12 k-points, spin-polarised, light settings): 73 s on 4 vCPUs (Intel Xeon).", "Together these used 7.3 vCPU-hours."]}}